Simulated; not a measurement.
{"formula": "VN3S2Cl2", "space_group": "P-1", "property": "refractive index and optical absorption", "method": {"name": "r²SCAN+rVV10 by independent particles, moved to HSE06's gap, without excitons, local fields, phonons or spin–orbit coupling", "program": "dft", "known_error": "In our tests on 54 crystals with direct gaps over 1.2 eV, it missed the refractive index measured below the gap by 3% on average, while Abbe numbers were about a quarter too high, and absorption near the edge was often only half the measured."}, "notes": ["Local fields would lower the index and the absorption most for light polarised perpendicular to its chains.", "The onsets share the error of HSE06's gap. We have no test on such crystals, and in our tests on other compounds of early transition metals HSE06 was usually wider than the measured gap, mostly an edge of absorption, by 0.4 to 1.0 eV.", "Coordinates of k are in the reciprocal axes of the conventional cell."], "caution": "The crystal's structure or ground state is in some doubt; see the notes after the results.", "structure": {"cell": {"a": 5.635, "b": 7.306, "c": 7.791, "alpha": 91.24, "beta": 98.18, "gamma": 108.22}, "sites": [["V", "2i", 0.249, 0.0131, 0.1384], ["N", "2i", 0.0619, 0.3633, 0.6415], ["N", "2i", 0.0808, 0.1273, 0.891], ["N", "2i", 0.3506, 0.905, 0.3154], ["S", "2i", 0.2329, 0.307, 0.7961], ["S", "2i", 0.2329, 0.7333, 0.4293], ["Cl", "2i", 0.2602, 0.2908, 0.2748], ["Cl", "2i", 0.3339, 0.7932, 0.9363]], "relaxed_in": "r²SCAN+rVV10", "starting_structure": "a calculated one from the Materials Project"}, "values": {"refractive_index_at_long_wavelengths": 2.37, "electronic_permittivity": 5.64, "refractive_index_at_589_nm": 2.51, "refractive_index_at_589_nm_by_polarisation": {"at 45° from a": 1.93, "at 46° from a": 2.61, "at 38° from b": 2.91}, "birefringence_at_long_wavelengths": 0.59, "birefringence_at_589_nm": 0.979, "abbe_number": null, "onset_of_direct_absorption_at_1_per_μm_eV": 1.81, "onset_above_band_gap_eV": 0.07, "onset_of_direct_absorption_at_10_per_μm_eV": 3.18, "direct_absorption_at_589_nm_per_μm": 9.4, "efficiency_of_an_ideal_solar_cell_0.5_μm_thick_by_direct_absorption_percent": 25.2}, "ground_state": {"method": "r²SCAN+rVV10", "program": "dft", "energy_above_hull_meV_per_atom": 325, "magnetic_order": "none"}, "notes_on_the_results": {"notes": ["Every transition is moved up by 0.81 eV, which makes the least direct gap 1.81 eV, as in HSE06. The band gap in HSE06 is 1.73 eV, and without phonons nothing is absorbed between the two.", "The transition across r²SCAN+rVV10's least direct gap, at a point near k = (−0.2, 0.58, 0.03), is weak: its Kane energy 2|p|²/m is 0.03 eV, as a mean over polarisations. The first transition at that point whose mean Kane energy is 1 eV or more lies 1.63 eV higher.", "The polarisations' onsets lie close together: their spread, from where one reaches 1 per μm to where all do, is 0.06 eV.", "Up to 9 eV, the mean ε₂, smoothed by 0.1 eV, has peaks of 2.0 at 2.0 eV, 11 at 3.5 eV, 4.4 at 4.4 eV and 5.6 at 6.4 eV.", "Light of 589 nm lies above the direct gap, so the index there is the real part of a complex one, which we haven't tested and which can change fast with the wavelength. The mean index doesn't rise from 656 nm to 486, where it is 2.80 and 2.54, so it has no Abbe number.", "Sunlight (AM1.5G) offers 21.6 mA/cm² above the band gap of 1.73 eV, of which a film 500 nm thick on a mirror, with no reflection at its front, absorbs 19.2 by direct transitions. With only the radiative loss of a perfect absorber with that gap, a film's efficiency would be 25.2%.", "The remaining notes are on the crystal's structure and ground state.", "Started from a learned potential's guess instead, DFT relaxes the crystal into another form, with space group P-1 and 18.10 Å³ per atom, which is 3 meV per atom lower.", "At its size, the gap in r²SCAN+rVV10 is typically 20 to 40% too narrow, by our tests, and can be under half the real one."]}, "run_times": {"this_property": ["HSE06 single point with band energies (16 atoms, 60 k-points, bands at 9 k-points): 51 s on 32 vCPUs (Intel Xeon).", "r²SCAN+rVV10 single point with independent-particle optics (16 atoms, 140 k-points, 124 bands, k·p interpolation between the k-points): 37 s on 16 vCPUs (Intel Xeon).", "r²SCAN+rVV10 single point with independent-particle optics (16 atoms, 140 k-points, 1 k-point for the optics, 33 empty bands): 22 s on 16 vCPUs (Intel Xeon).", "Together these used 43 vCPU-minutes."]}}